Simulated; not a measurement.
{"formula": "MgCd2NpO6", "space_group": "P2_1/c", "property": "refractive index and optical absorption", "method": {"name": "r²SCAN by independent particles, moved to HSE06's gap, without excitons, local fields, phonons or spin–orbit coupling", "program": "dft", "known_error": "We have no test on magnets, and in our tests on 54 other crystals with direct gaps over 1.2 eV, it missed the refractive index measured below the gap by 3% on average."}, "notes": ["In a magnet one shift for all transitions is crude, and those within an ion's own shell, which colour many such crystals, are missing. With Np, spin–orbit coupling could lower the edge by anything from almost nothing to about 1.2 eV, and no value from this spectrum is corrected for that. If p, d or f levels of Np form a band edge, spin–orbit coupling mixes them, which can brighten a weak or forbidden transition, though not one that parity forbids, and can shrink the spread between polarisations. r²SCAN misplaces the f levels of Np, so the transitions from or to them are unreliable.", "Spin–orbit coupling, which is left out, splits a partly filled f shell, and may change the gap and this spectrum markedly.", "The onsets share the error of HSE06's gap. We have no test on such magnets, and in our tests on four magnetic dioxides of actinides HSE06 missed the measured gap by 0.3 eV on average.", "The remaining notes are on the crystal's structure and ground state.", "A partly filled 5f shell has several states in r²SCAN, and a calculation can end in one that is up to 0.1 eV per atom above the lowest, with another gap and another ranking of the magnetic orders.", "The ground state's moments on neptunium are the spins alone, without the orbital moments that spin–orbit coupling brings. The real moments on neptunium, and their order, may be quite different, or they may vanish.", "r²SCAN puts the filled 5f levels of neptunium too high and the empty ones too low, so the real gap may be much wider than r²SCAN's, as it was by 1.5 to 2 eV in our tests of three dioxides.", "With spin–orbit coupling a gap in r²SCAN is usually too narrow, so it needn't be nearer the real one than the gap without.", "r²SCAN can choose the wrong magnetic order, or give one to a crystal that really has none."], "caution": "Some of these results are doubtful; see the notes after them.", "values": {"refractive_index_at_long_wavelengths": 2.12, "electronic_permittivity": 4.49, "refractive_index_at_589_nm": 2.18, "refractive_index_at_589_nm_by_polarisation": {"at 60° from a": 2.15, "along b": 2.19, "at 25° from c": 2.19}, "birefringence_at_long_wavelengths": 0.041, "birefringence_at_589_nm": 0.043, "abbe_number": 25, "onset_of_direct_absorption_at_1_per_μm_eV": 4.28, "onset_above_band_gap_eV": 0.65, "onset_of_direct_absorption_at_10_per_μm_eV": 4.51, "direct_absorption_at_589_nm_per_μm": 0, "efficiency_of_an_ideal_solar_cell_0.5_μm_thick_by_direct_absorption_percent": 0.1}, "structure": {"cell": {"a": 5.459, "b": 5.642, "c": 9.679, "beta": 124.32}, "sites": [["Mg", "2a", 0, 0, 0], ["Cd", "4e", 0.2603, 0.0497, 0.7498], ["Np", "2d", 0.5, 0, 0.5], ["O", "4e", 0.1386, 0.0532, 0.2503], ["O", "4e", 0.2501, 0.6923, 0.0579], ["O", "4e", 0.3758, 0.1961, 0.0619]], "relaxed_in": "r²SCAN", "starting_structure": "a calculated one from the Alexandria database"}, "ground_state": {"method": "r²SCAN", "program": "dft", "energy_above_hull_meV_per_atom": 0, "magnetic_order": "ferromagnetic", "kind_of_order_is_decided_in_this_method": false}, "notes_on_the_results": {"notes": ["Every transition is moved up by 1.56 eV, which makes the least direct gap 3.72 eV, as in HSE06. The band gap in HSE06 is 3.62 eV, and without phonons nothing is absorbed between the two.", "The transition across r²SCAN's least direct gap, at Γ, is forbidden or nearly so: its Kane energy 2|p|²/m is under 0.01 eV. The first transition at that point whose mean Kane energy is 1 eV or more lies 2.50 eV higher.", "Direct absorption that is under 1 per μm, but can still matter in a thick piece, begins at the least direct gap of 3.72 eV.", "Some polarisation reaches 1 per μm at 3.85 eV, but from 3.94 to 4.25 eV none does, and only at 4.36 eV do they all. The first polarisation lies at 48° from c and the last at 11° from a, 87° apart. In between, the strongest absorption falls back to 0.01 per μm, at 4.12 eV.", "Up to 11 eV, the mean ε₂, smoothed by 0.1 eV, has peaks of 4.2 at 5.0 eV and 5.6 at 7.2 eV.", "A weaker band lies below the main absorption, and the onset at 1 per μm may be either's.", "The remaining notes are on the crystal's structure and ground state.", "The magnetic order is undecided, since the lowest states are too close to rank with confidence."]}, "run_times": {"this_property": ["HSE06 single point with band energies, 2 runs (20 atoms, 36 k-points, bands at 7 k-points, spin-polarised): 4.7 to 6.4 min each on 16 vCPUs (Intel Xeon).", "PBEsol+U single point, 2 runs (20 atoms, 12 k-points, spin-polarised): 20 s each on 4 vCPUs (Intel Xeon).", "PBEsol+U search for the lowest filling of the orbitals (20 atoms, 12 k-points, spin-polarised, light settings): 4.0 min on 4 vCPUs (Intel Xeon).", "r²SCAN single point with independent-particle optics, 2 runs (20 atoms, 200 k-points, spin-polarised): 87 s (1 k-point for the optics, 52 empty bands) and 16 min (80 empty bands, k·p interpolation between the k-points) on 16 vCPUs (Intel Xeon).", "Together these used 8.0 vCPU-hours."]}}